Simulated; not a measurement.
{"formula": "AmS2Cl2", "space_group": "C2/m", "property": "relaxed structure and formation energy", "method": {"name": "r²SCAN+rVV10", "program": "dft", "known_error": "On compounds of Pa to Cm in our tests, with or without rVV10, it missed over 50 measured formation enthalpies by 0.07 to 0.08 eV per atom and 147 volumes by 2.2% on average."}, "notes": ["DFT took every step of the relaxation. No distortion of lower symmetry was looked for, except any that an order of spins or orbitals brings, so the crystal may be unstable against one.", "The values with spin–orbit coupling rest on a further run, with no atom moved and the spins started along c. All the others leave it out. With Pa to Cm we haven't tested the coupling's effect on the formation energy against measurement, and it can differ much between functionals and between programs.", "The hull is built from a list of measured and predicted phases of these elements, in the same method. Most of those were relaxed by a learned potential and then loosely by DFT, which in a few left the potential's cell as it was.", "In our tests the cohesive energies of Th to Cm missed by up to 1 eV per atom.", "The density takes Am's mass number as 243.", "A label such as S1 counts that element's sites, in the structure's order.", "Our list of phases has no other structure of this formula, so none was compared.", "Nearly all the compounds of Am from which the hull is built are copies of like elements' compounds, so a missing competing phase is likelier than usual.", "A partly filled 5f shell has several states in r²SCAN, and a calculation can end in one that is up to 0.1 eV per atom above the lowest, with another gap and another ranking of the magnetic orders. In our tests against measurement, r²SCAN bound trivalent americium too weakly, by about 0.8 eV for each Am atom, and tetravalent by 0.4. So it can make americium divalent where it really isn't.", "The moments on americium are the spins alone, without the orbital moment. In trivalent americium, the usual kind, the orbital moment cancels the spin, so americium may really have no moment.", "Americium has no stable isotope, so this crystal is radioactive.", "Its gap is called direct or indirect in the zone of the magnetic cell, which is twice as large as the crystal's primitive cell and folds its bands. r²SCAN puts the filled 5f levels of americium too high and the empty ones too low, so the real gap may be much wider than r²SCAN's, as it was by 1.5 to 2 eV in our tests of three dioxides.", "Its two gaps alone don't show whether spin–orbit coupling has inverted the bands.", "With spin–orbit coupling a gap in r²SCAN+rVV10 is usually too narrow, unless the bands are inverted, so it needn't be nearer the real one than the gap without.", "r²SCAN+rVV10 can choose the wrong magnetic order, or give one to a crystal that really has none."], "values": {"formation_energy_eV_per_atom": -1.519, "energy_above_hull_meV_per_atom": 124, "cohesive_energy_eV_per_atom": 3.8, "band_gap_eV": 0.33, "gap_is_direct": false, "least_direct_gap_eV": 0.4, "density_g_per_cm3": 4.71, "volume_Å3_per_atom": 26.65, "magnetic_order": "antiferromagnetic", "kind_of_order_is_decided_in_this_method": true, "net_moment_μB_per_formula_unit": 0.0, "formation_energy_with_spin_orbit_eV_per_atom": -1.543, "band_gap_with_spin_orbit_eV": 0.14, "dimensions_of_bonding": 2, "is_polar": false, "nearest_neighbours_Å": {"S–S": 2.0, "Am–Cl": 2.72}, "neighbours": {"Am": "4 Cl (2 at 2.72 and 2 at 2.74 Å) and 4 S (2 at 2.84 and 2 at 2.88 Å)", "S1": "1 S at 2.00 Å and 2 Am at 2.88 Å", "S2": "1 S at 2.00 Å and 2 Am at 2.84 Å", "Cl": "2 Am at 2.72 and 2.74 Å (101° apart)"}, "shortest_distances_of_other_pairs_Å": {"Am–Am": 3.93}, "lowest_mixture_of_other_formulas": [{"formula": "Am2Cl5", "space_group": "C2/c", "share_of_atoms": 0.56, "formation_energy_eV_per_atom": -2.565, "structure_is_by_analogy": true}, {"formula": "S", "share_of_atoms": 0.32}, {"formula": "AmS2", "space_group": "P2_1/c", "share_of_atoms": 0.12, "formation_energy_eV_per_atom": -1.724, "structure_is_by_analogy": true}], "energy_above_that_mixture_meV_per_atom": 124}, "structure": {"cell": {"a": 6.896, "b": 12.66, "c": 6.839, "beta": 116.78}, "sites": [["Am", "4g", 0, 0.1554, 0], ["S", "4i", 0.1694, 0, 0.3441], ["S", "4i", 0.3322, 0, 0.1656], ["Cl", "8j", 0.217, 0.1922, 0.7562]], "relaxed_in": "r²SCAN+rVV10", "before_relaxation": {"source": "a guess, made by putting other elements into another crystal's structure, with its cell estimated from like compounds, by learned potentials and a fit to DFT's volumes", "space_group": "C2/m", "cell": {"a": 6.755, "b": 12.283, "c": 7.102, "beta": 111.12}, "sites": [["Am", "4g", 0, 0.1476, 0], ["S", "4i", 0.1412, 0, 0.303], ["S", "4i", 0.3167, 0, 0.1264], ["Cl", "8j", 0.233, 0.2046, 0.7701]]}}, "notes_on_the_results": {"notes": ["Through its 4 S and 4 Cl, Am shares a face with 1 Am, and edges with 2 Am.", "The strongest bonds, judged by their lengths, form layers, and the shortest contact between those is Cl–Cl at 3.43 Å.", "The formation energy is relative to double hcp Am (antiferromagnetic in r²SCAN+rVV10, unlike the real metal), orthorhombic S₈ and Cl₂ molecules."]}, "run_times": {"relaxation_and_ground_state": ["r²SCAN+rVV10 single point (10 atoms, 36 k-points, spin-polarised): 70 s on 4 vCPUs (Intel Xeon).", "r²SCAN+rVV10 single point, 28 runs (spin-polarised): from 15 s (20 atoms, 40 k-points, light settings) to 49 s (20 atoms, 96 k-points, light settings) on 16 vCPUs (Intel Xeon), summing to 15 min.", "r²SCAN+rVV10 relaxation, 7 runs (spin-polarised): from 44 s (10 atoms, 80 k-points, 2 steps) to 9.4 min (20 atoms, 40 k-points, 19 steps) on 16 vCPUs (Intel Xeon), summing to 25 min.", "r²SCAN+rVV10 single point with band energies, 4 runs (20 atoms, spin-polarised): from 59 s (81 k-points, bands at 17 k-points) to 94 s (81 k-points, bands at 110 k-points) on 16 vCPUs (Intel Xeon), summing to 5.0 min.", "r²SCAN+rVV10+SOC single point with band energies, 2 runs (20 atoms, 24 k-points): 6.5 min (bands at 13 k-points) and 48 min (with a search for the band edges over many further k-points) on 16 vCPUs (Intel Xeon).", "Together these used 27 vCPU-hours."]}}